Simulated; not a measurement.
{"property": "core-level binding energies and their shifts (XPS)", "surface": "bare Ru(0001)", "species": "Pt(MeCp)Me3 (trimethyl(methylcyclopentadienyl)platinum), after a reaction on the surface. It is split into C2H6Pt (bonded to the surface's Ru), C6H7 (bonded to the surface's Ru) and CH3 (bonded to the surface's Ru). Within the adsorbate 6 Pt–C bonds opened.", "structure_from": "r²SCAN+rVV10 in our DFT code relaxed it, after a search with a learned potential. That search was for the whole adsorbate and met this product on the way, so other products may lie lower, and the barrier to it wasn't calculated. In that functional it lies at -5.11 eV from the clean slab and the free adsorbate.", "series": ["Core levels of the products of the adsorption of Pt(MeCp)Me3 on the close-packed faces of bare metals, changing the metal", "Core levels of the products of the adsorption of Pt(MeCp)Me3 on the metals, nitrides and oxides that meet in selective deposition, changing the surface", "Core levels of the products of the adsorption of Pt(MeCp)Me3 on Ru(0001), changing how the surface is ended"], "slab": "The slab was cut from the bulk crystal, with 4 atomic layers. The lowest 2 are held at the bulk's places. Here its cell has 64 Ru, Pt, 9 C and 16 H in all, on 1.01 nm², which makes 0.99 of the added species per nm².", "definition": "A binding energy is the energy that takes one electron out of that atom's core shell, with the other electrons relaxed and the nuclei held, as in the main line of an X-ray photoelectron spectrum (XPS). It counts from the Fermi level. For a shift from a gas, the clean face's work function is added. A shift is this line less the other, so that a positive one is a higher binding energy. Its initial-state part is the change in the depth of the shell's Kohn–Sham level without a hole, and its final-state part is the rest, which is negative where the hole is better screened. Satellites, multiplets and vibrations are left out.", "method": "Plane-wave PAW DFT in VASP 6.6.1, in r²SCAN, RPBE and PBEsol, all on that one structure, with a cutoff of 450 eV, real-space projectors, Gaussian smearing of 0.15 eV, a shifted 3×3 mesh, and the Coulomb kernel cut off across the vacuum. The PAW files are Ru, Pt, C and H. Each energy is the difference of two self-consistent total energies, with and without the hole (ΔSCF). The hole is spherical and has no spin, and the rest of the core is frozen. The runs have no spin. The electron goes to the Fermi level. Our own classical correction, for a charge and its mirror image with the calculated dipole, takes out the repulsion of the hole's periodic images. Charges are Bader's, from critic2, and count the hole's own. They're only a rough guide to a shift, since a hole makes its atom's basin swell, and the border between two atoms of one element moves easily. So a species' gain of Bader electrons overstates what the hole draws from the slab, most of all where its atom is bonded to the surface. A bond here is a distance within about 0.4 Å of the sum of two covalent radii.", "scale": "The calculation gives only differences, so each functional is made to match one measured line of each element, which no shift depends on: Pt 4f7/2 at 71.07 eV from the Fermi level in platinum (as given by NIST Technical Note 1289); C 1s at 290.84 eV in CH4 gas (as given by Wang and Chong, 2025); Ru 3d5/2 at 280 eV from the Fermi level in ruthenium (as given by the X-Ray Data Booklet).", "known_errors": "Our lab check was on faces of metals, clean and with atoms or small molecules. r²SCAN missed 19 measured shifts of the substrate's own top atoms by 0.07 eV on average, or 20% of their mean size (RPBE by 0.06 eV and PBEsol by 0.06 eV), and by 0.1 at most, and had the right sign in 15 of the 15 of 0.2 eV or more. It missed 34 binding energies by 0.20 eV on average, or 0.05% (RPBE by 0.26 eV and PBEsol by 0.27 eV), and by 0.7 at most. In a change of those from one species or surface to another it missed by 0.29 eV, or 23% of the changes' mean size. That met our own marks. It had no case like this one, with such a species on this sort of substrate, so these values' errors may be larger. A transition metal's own line in a compound is less sure: r²SCAN missed 6 measured shifts of Ti, Cr, Fe and Co between gases by 0.45 eV on average, or 18% (HSE06 by 0.30 eV). The scale of Pt is set in a metallic crystal, and carries over to other materials less well. On such scales r²SCAN's binding energies of gases were off from measurements by -0.1 to +0.1 eV for Sn, -1.2 to -0.3 eV for Ti, -1.1 to -0.3 eV for Cr, +0.3 to +0.4 eV for Fe and +0.2 to +0.9 eV for Co (at most 0.3%), and no other element was tested. A distance between such a line and another element's has that error too, and shifts between like compounds should be surer. On the molecules by which we chose the PAW files, r²SCAN's shifts differed on average from those of all-electron PySCF, whose whole core relaxes, by 0.03 eV for Pt (2%; 3 molecules; 0.05 eV in the final-state part alone), 0.05 eV for C (1%; 10 molecules; 0.03 eV in the final-state part alone) and 0.34 eV for Ru (5%; 3 molecules; 0.07 eV in the final-state part alone). In tests on Al, Cu or Ru, a line moved by 0.02 eV on average and 0.07 at most with the holes twice as far apart, at the same coverage (6 holes, in PBEsol); by 0.01 eV on average and 0.02 at most with a finer k-mesh (6 holes, in PBEsol); by 0.04 eV on average and 0.14 at most with a cutoff of 600 eV and exact projectors (6 holes, in r²SCAN). At the top of a tall species the holes' distance moved one by 0.11 eV. No thicker slab of a metal was tested. No shift of a surface species from a free molecule was checked against measurements, and such a one also has the error of the face's vacuum level. The lines are for this coverage, and include the field of the species in the other cells. In three PBEsol tests outside metals, a quarter of the coverage moved a line by 0.14 to 0.37 eV, or 14 to 27% of the species' change to the vacuum level. A line also depends on its structure: bonds 0.02 Å shorter moved one molecule's Hf 4f by 0.22 eV.", "substrate": {"about": "Its own lines are of a hole in a supercell of 96 atoms of the bulk crystal, at the slab's calculated lattice. The scales' crystals have lattices of their own, so even a pure metal's line can differ a little from the one that sets its scale.", "binding_energy_eV": {"Ru 3d5/2": {"r²SCAN": 279.99, "RPBE": 280.0, "PBEsol": 279.99}}, "clean_face's_work_function_eV": {"r²SCAN": 5.05, "RPBE": 4.87, "PBEsol": 5.17}, "work_function_with_the_species_in_r²SCAN_eV": 4.02}, "lines": [{"line": "Pt 4f7/2", "atom": "Pt1", "which_is": "Pt in C2H6Pt, bonded to 2 C, and to 3 Ru of the surface", "atoms_like_it_with_itself": 1, "bond_lengths_ang": {"C": [2.05, 2.05], "surface Ru": [2.52, 2.57, 2.97]}, "height_over_the_clean_face's_outermost_heavy_atom_ang": 2.1, "binding_energy_eV": {"r²SCAN": 71.84, "RPBE": 71.67, "PBEsol": 71.6}, "shifts": [{"from": "free Pt(MeCp)Me3's Pt bonded to 8 C", "eV": {"r²SCAN": -2.11, "RPBE": -2.19, "PBEsol": -1.93}, "initial-state_part_in_r²SCAN_eV": 0.71, "final-state_part_in_r²SCAN_eV": -2.82}], "in_r²SCAN": {"bader_charge_without_and_with_the_hole_e": [-0.07, -0.06], "species'_gain_of_bader_electrons_with_the_hole": 0.93, "correction_for_the_hole's_images_already_included_eV": 0.0}}, {"line": "C 1s", "atom": "C2", "which_is": "C in CH3, bonded to 3 H, and to 3 Ru of the surface", "atoms_like_it_with_itself": 1, "bond_lengths_ang": {"H": [1.11, 1.11, 1.12], "surface Ru": [2.26, 2.3, 2.34]}, "height_over_the_clean_face's_outermost_heavy_atom_ang": 1.7, "binding_energy_eV": {"r²SCAN": 284.21, "RPBE": 284.27, "PBEsol": 284.33}, "shifts": [{"from": "free Pt(MeCp)Me3's C bonded to 3 H and Pt", "eV": {"r²SCAN": -0.02, "RPBE": -0.13, "PBEsol": 0.12}, "initial-state_part_in_r²SCAN_eV": 2.45, "final-state_part_in_r²SCAN_eV": -2.47}], "in_r²SCAN": {"bader_charge_without_and_with_the_hole_e": [-0.47, -1.19], "species'_gain_of_bader_electrons_with_the_hole": 0.77, "correction_for_the_hole's_images_already_included_eV": 0.0}}, {"line": "C 1s", "atom": "C3", "which_is": "C in C6H7, bonded to H and 2 C, and to Ru of the surface", "atoms_like_it_with_itself": 4, "bond_lengths_ang": {"H": [1.08], "C": [1.43, 1.48], "surface Ru": [2.24]}, "height_over_the_clean_face's_outermost_heavy_atom_ang": 2.2, "binding_energy_eV": {"r²SCAN": 284.01, "RPBE": 284.03, "PBEsol": 284.13}, "shifts": [{"from": "free Pt(MeCp)Me3's C bonded to H, 2 C and Pt (the mean of 2 such atoms, at 290.23 eV in r²SCAN, which lie from 290.20 to 290.27)", "eV": {"RPBE": -1.26, "PBEsol": -1.04}, "initial-state_part_in_r²SCAN_eV": 1.22, "final-state_part_in_r²SCAN_eV": -2.39}], "in_r²SCAN": {"bader_charge_without_and_with_the_hole_e": [-0.15, -1.19], "species'_gain_of_bader_electrons_with_the_hole": 0.89, "range_of_the_like_atoms'_initial-state_shifts_from_this_one_eV": [-0.22, 0.37], "correction_for_the_hole's_images_already_included_eV": 0.0}}, {"line": "C 1s", "atom": "C4", "which_is": "C in C6H7, bonded to 3 C, and to Ru of the surface", "atoms_like_it_with_itself": 1, "bond_lengths_ang": {"C": [1.44, 1.47, 1.5], "surface Ru": [2.18]}, "height_over_the_clean_face's_outermost_heavy_atom_ang": 2.2, "binding_energy_eV": {"r²SCAN": 284.18, "RPBE": 284.2, "PBEsol": 284.33}, "shifts": [{"from": "free Pt(MeCp)Me3's C bonded to 3 C and Pt", "eV": {"r²SCAN": -1.3, "RPBE": -1.38, "PBEsol": -1.18}, "initial-state_part_in_r²SCAN_eV": 1.04, "final-state_part_in_r²SCAN_eV": -2.34}], "in_r²SCAN": {"bader_charge_without_and_with_the_hole_e": [-0.1, -1.16], "species'_gain_of_bader_electrons_with_the_hole": 0.89, "correction_for_the_hole's_images_already_included_eV": 0.0}}, {"line": "C 1s", "atom": "C5", "which_is": "C in C2H6Pt, bonded to 3 H and Pt", "atoms_like_it_with_itself": 2, "bond_lengths_ang": {"H": [1.09, 1.09, 1.09], "Pt": [2.05]}, "height_over_the_clean_face's_outermost_heavy_atom_ang": 3.8, "binding_energy_eV": {"r²SCAN": 283.32, "RPBE": 283.39, "PBEsol": 283.39}, "shifts": [{"from": "free Pt(MeCp)Me3's C bonded to 3 H and Pt", "eV": {"r²SCAN": -0.91, "RPBE": -1.01, "PBEsol": -0.81}, "initial-state_part_in_r²SCAN_eV": 1.21, "final-state_part_in_r²SCAN_eV": -2.12}], "in_r²SCAN": {"bader_charge_without_and_with_the_hole_e": [-0.1, -1.07], "species'_gain_of_bader_electrons_with_the_hole": 0.86, "range_of_the_like_atoms'_initial-state_shifts_from_this_one_eV": [0.0, 0.17], "correction_for_the_hole's_images_already_included_eV": -0.06}}, {"line": "C 1s", "atom": "C6", "which_is": "C in C6H7, bonded to 3 H and C", "atoms_like_it_with_itself": 1, "bond_lengths_ang": {"H": [1.09, 1.1, 1.1], "C": [1.5]}, "height_over_the_clean_face's_outermost_heavy_atom_ang": 2.9, "binding_energy_eV": {"r²SCAN": 284.47, "RPBE": 284.43, "PBEsol": 284.36}, "shifts": [{"from": "free Pt(MeCp)Me3's C bonded to 3 H and C", "eV": {"r²SCAN": -1.3, "RPBE": -1.44, "PBEsol": -1.27}, "initial-state_part_in_r²SCAN_eV": 1.02, "final-state_part_in_r²SCAN_eV": -2.32}], "in_r²SCAN": {"bader_charge_without_and_with_the_hole_e": [0.01, -1.13], "species'_gain_of_bader_electrons_with_the_hole": 0.72, "correction_for_the_hole's_images_already_included_eV": -0.03}}, {"line": "Ru 3d5/2", "atom": "Ru7", "which_is": "surface Ru bonded to 9 Ru, and to 2 C of the species", "atoms_like_it_with_itself": 2, "bond_lengths_ang": {"Ru": "2.65 to 2.75", "species C": [2.24, 2.36]}, "height_over_the_clean_face's_outermost_heavy_atom_ang": 0.1, "binding_energy_eV": {"r²SCAN": 279.68, "RPBE": 279.71, "PBEsol": 279.72}, "shifts": [{"from": "the substrate's own line", "eV": {"r²SCAN": -0.32, "RPBE": -0.29, "PBEsol": -0.28}, "initial-state_part_in_r²SCAN_eV": -0.32, "final-state_part_in_r²SCAN_eV": 0.0}], "in_r²SCAN": {"bader_charge_without_and_with_the_hole_e": [0.07, -0.22], "range_of_the_like_atoms'_initial-state_shifts_from_this_one_eV": [0.0, 0.06], "correction_for_the_hole's_images_already_included_eV": 0.0}}, {"line": "Ru 3d5/2", "atom": "Ru8", "which_is": "surface Ru bonded to 9 Ru, and to C of the species", "atoms_like_it_with_itself": 4, "bond_lengths_ang": {"Ru": "2.54 to 2.75", "species C": [2.34]}, "height_over_the_clean_face's_outermost_heavy_atom_ang": 0.0, "binding_energy_eV": {"r²SCAN": 279.71, "RPBE": 279.73, "PBEsol": 279.76}, "shifts": [{"from": "the substrate's own line", "eV": {"r²SCAN": -0.28, "RPBE": -0.26, "PBEsol": -0.24}, "initial-state_part_in_r²SCAN_eV": -0.23, "final-state_part_in_r²SCAN_eV": -0.05}], "in_r²SCAN": {"bader_charge_without_and_with_the_hole_e": [0.12, -0.18], "range_of_the_like_atoms'_initial-state_shifts_from_this_one_eV": [-0.08, 0.05], "correction_for_the_hole's_images_already_included_eV": 0.0}}, {"line": "Ru 3d5/2", "atom": "Ru9", "which_is": "surface Ru bonded to 9 Ru, and to Pt of the species", "atoms_like_it_with_itself": 3, "bond_lengths_ang": {"Ru": "2.56 to 2.75", "species Pt": [2.57]}, "height_over_the_clean_face's_outermost_heavy_atom_ang": 0.0, "binding_energy_eV": {"r²SCAN": 279.8, "RPBE": 279.81, "PBEsol": 279.82}, "shifts": [{"from": "the substrate's own line", "eV": {"r²SCAN": -0.19, "RPBE": -0.19, "PBEsol": -0.17}, "initial-state_part_in_r²SCAN_eV": -0.12, "final-state_part_in_r²SCAN_eV": -0.07}], "in_r²SCAN": {"bader_charge_without_and_with_the_hole_e": [0.01, -0.29], "range_of_the_like_atoms'_initial-state_shifts_from_this_one_eV": [-0.19, 0.07], "correction_for_the_hole's_images_already_included_eV": 0.0}}], "agreement_of_the_functionals": {"shifts_whose_sign_they_agree_on": 8, "shifts_whose_sign_they_disagree_on": 1, "their_mean_span": "0.16 eV, or 19% of the shifts' mean size"}, "clean_face's_top_atoms'_binding_energies_in_r²SCAN_eV": ["Ru bonded to 9 Ru, 0.0 Å deep: 279.65", "Ru bonded to 12 Ru, 2.0 Å deep: 280.16"], "structure": {"about": "In Å, with z along the outward normal. The atoms with lines are numbered, and the rest of the species and the slab's nearest atoms follow.", "cell_ang": [[10.788, 0.0, 0.0], [-5.394, 9.343, 0.0], [0.0, 0.0, 21.0]], "atoms": ["Pt1 0.00 0.00 0.00", "C2 8.18 3.70 -0.40", "C3 6.56 0.48 0.06", "C4 4.38 -0.46 0.05", "C5 -0.26 -1.18 1.66", "C6 3.42 -1.33 0.81", "Ru7 6.81 -0.25 -2.04", "Ru8 8.17 2.14 -2.14", "Ru9 1.42 -0.27 -2.13", "C 4.27 0.98 -0.02", "C 5.82 -0.75 0.04", "C 5.59 1.59 0.01", "H 3.37 1.51 0.27", "H 2.40 -0.97 0.71", "H 3.68 -1.35 1.87", "H 3.45 -2.36 0.44", "H 6.22 -1.69 0.41", "H 7.55 0.56 0.49", "H 5.75 2.53 0.54", "H 7.28 4.22 0.00", "H 9.05 4.24 0.05", "H 8.20 2.69 0.05", "H 0.04 -2.20 1.39", "H -1.33 -1.17 1.91", "H 0.31 -0.82 2.52", "C -0.02 1.56 1.33", "H 0.91 1.51 1.90", "H -0.06 2.51 0.79", "H -0.87 1.48 2.01", "Ru 6.83 4.44 -2.10", "Ru 5.46 2.08 -2.10", "Ru 4.07 -0.26 -2.09", "Ru 9.49 4.42 -2.10", "Ru -1.33 -0.28 -2.12", "Ru 9.52 2.87 -4.16", "Ru 2.74 2.12 -2.12", "Ru 6.79 2.87 -4.17", "Ru 1.41 -1.81 -4.18", "Ru 0.06 0.54 -4.16", "Ru 2.77 0.54 -4.19", "Ru 8.14 0.53 -4.19", "Ru 2.75 -2.56 -2.13", "Ru 6.80 -1.80 -4.19", "Ru 5.46 0.54 -4.19", "Ru 0.05 -2.55 -2.10", "Ru 0.10 2.10 -2.09", "Ru 5.48 -2.60 -2.14", "Ru 8.17 -2.60 -2.13"]}, "run_times": ["the ground state of a slab in VASP, in PBEsol and then RPBE and then r²SCAN (90 atoms): 1,460 s on 16 vCPUs (Intel Xeon).", "a core hole of a slab in VASP, in PBEsol and then RPBE and then r²SCAN, 9 runs (90 atoms): 1,139 to 1,921 s each on 16 vCPUs (AMD EPYC, Intel Xeon)."]}